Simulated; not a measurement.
{"formula": "AgGa2AsSe2", "space_group": "I-4m2", "property": "point defect", "of": {"defect": "O on As's site"}, "method": {"name": "r²SCAN+rVV10 supercell at one k-point, searched from several starting structures in PBEsol, corrected for its size, and set against HSE06's band edges", "program": "VASP 6.6.1, with our DFT code for the band edges and the permittivity, and pydefect 0.10.1 for the correction", "known_error": "Twenty donors' levels were 0.15 eV from measured ones on average, but the seven deeper than 0.1 eV were 0.4 off and the worst 1.4; formation energies were 0.5 eV off for Schottky and Frenkel pairs, nearly all in halides, and a like calculation of neutral oxygen vacancies was 0.8 eV off."}, "notes": ["Charges from +1 to −1 were calculated, in a supercell of 54 atoms whose images lie 11.9 Å apart. There, at one mean-value k-point, away from Γ, VASP relaxed eleven defect structures with PBEsol, and then, with r²SCAN+rVV10, the best at each charge that the defect held. A relaxation stops, often at its first step in the second functional, once it is predicted to gain under 4 meV more in the first or 8 meV in the second, and that gain is counted. One that runs out of steps may have up to 50 meV left. The size correction (after Kumagai and Oba) uses a static permittivity of 9.8 to 11.4 by axis, from our DFT code's perturbation theory with r²SCAN. That functional gives this crystal a direct gap of only 0.40 eV, so the permittivity is a rough one, from a coarse k-mesh that avoids the points of high symmetry.", "O₂ is taken as no richer than at 1000 K and 1 bar, and all else is at 0 K.", "Only the nearest neighbours are listed, so longer bonds may be left out.", "The remaining notes are on the crystal's structure and ground state.", "r²SCAN+rVV10 puts Cu's and Ag's filled d levels too high, so such a compound's gap is typically 0.6 to 1.1 eV too narrow, and can close."], "structure": {"cell": {"a": 3.963, "c": 18.236}, "sites": [["Ag", "2a", 0, 0, 0], ["Ga", "4e", 0, 0, 0.3273], ["As", "2c", 0, 0.5, 0.25], ["Se", "4f", 0, 0.5, 0.5946]], "relaxed_in": "r²SCAN+rVV10", "starting_structure": "a calculated one, made by putting other elements into a structure from the Materials Project or the Crystallography Open Database and relaxing it with the learned potential PET-OMat"}, "values": {"host_band_gap_eV": 0.92, "stable_charges": [1, -1], "transition_levels": [{"charges": "+1/-1", "above_valence_band_eV": 0.59, "below_conduction_band_eV": 0.33}], "formation_energy_with_fermi_level_at_valence_band_top_eV": {"+1": 1.62, "0": 2.51, "-1": 2.79}, "formation_energy_with_fermi_level_in_mid_gap_eV": 2.08, "growth_for_these_energies": {"favours_the_defect": "most", "chemical_potentials_from_elements_at_0_K_eV": {"O": -3.07, "As": -0.12}, "in_equilibrium_with": ["the phases into which the crystal would decompose, in its place", "elemental Ag", "solid GaAs from the Materials Project", "solid AgGaSe₂ from the Materials Project", "solid Ga₂O₃ from the Materials Project", "solid Ga₂Se₃ from the Materials Project"]}, "capture_of_a_carrier": {"charge_before": 0, "captures": "electron", "zero_phonon_line_eV": 0.63, "relaxation_energy_eV": 0.83, "mean_phonon_energy_meV": 7, "huang_rhys_factor": 119.2, "classical_barrier_to_nonradiative_capture_eV": 0.01, "emission_peak_if_radiative_eV": null, "emission_width_at_300_K_eV": null}}, "ground_state": {"method": "r²SCAN+rVV10", "program": "our DFT code", "energy_above_hull_meV_per_atom": 24, "magnetic_order": "none"}, "notes_on_the_results": {"notes": ["Aligned by the mean electrostatic potential, HSE06's valence-band top lies 0.29 eV below r²SCAN+rVV10's, and its conduction-band bottom 0.28 eV above r²SCAN+rVV10's, whose gap is 0.34 eV with the supercell's settings. Unless it is said below, a deep level stays put while those edges move, so its depth changes by that edge's shift.", "The level (+1/−1) takes more than one electron at once (negative U), and there the charge 0 lies 0.30 eV higher.", "At a charge of +1, it has 3 Ga at 1.98 Å, where As had 4 Ga at 2.43 Å (of which 1 Ga is now 3.58 Å away), and lies 0.5 Å off the site. At a charge of −1, it has 3 Ga at 1.94 to 1.99 Å, where As had 4 Ga at 2.43 Å (of which 1 Ga is now 3.27 Å away), and lies 0.7 Å off the site, and one Ga atom has moved 1.4 Å towards the defect's site.", "These energies put the crystal 24 meV per atom above its competing phases of other formulas, which is within the functional's error, so it is taken as level with them, which narrows the chemical potentials' range or fixes them.", "At a charge of 0 the defect can capture an electron from the conduction-band bottom, which frees 0.63 eV. The atoms then move, by 15.9 amu^½ Å in mass-weighted distance, and give 0.83 eV to phonons, which is more than that, so it gives off no light. Of that relaxation, 0.04 eV is the correction for the cell's size, mostly for the ions' polarisation beyond it. The motion and its forces are only those within the cell. By the forces that set off that motion, the phonons' mean energy is 7 meV, and so the Huang–Rhys factor is 119. The two states' parabolas cross 0.01 eV up, which is the classical barrier to capture without light. Any error in HSE06's gap passes into these energies. This capture is at the level (0/−1), 0.28 eV above the valence-band top and 0.63 eV below the conduction-band bottom. That isn't among the levels above, since the state at a charge of 0 misses being stable by 0.30 eV where it comes nearest. In that state, with one unpaired electron and 42% of the atoms' spin on four Ga and one O, it has 4 Ga at 2.09 to 2.15 Å, where As had 4 Ga at 2.43 Å. Stiff modes rule the phonons' mean energy, so the Huang–Rhys factor is a lower bound. In our tests in GaN, this method's emission peaks were 0.15 to 0.9 eV too low."]}, "run_times": {"this_property": ["Our DFT code, r²SCAN single point, 2 runs (6 atoms): 11 s (256 k-points) and 16 s (64 k-points) on 4 vCPUs.", "Our DFT code, r²SCAN single point with band energies, 4 runs (6 atoms): from 9 s (243 k-points, bands at 3 k-points) to 15 s (243 k-points, bands at 87 k-points) on 4 vCPUs, summing to 43 s.", "Our DFT code, HSE06 single point, 2 runs (6 atoms, 147 k-points): 32 to 40 s each on 16 vCPUs (AMD EPYC).", "Our DFT code, r²SCAN DFPT permittivity and Born charges with their ground state (6 atoms, 64 k-points): 4.3 min on 4 vCPUs (AMD EPYC).", "Our DFT code, r²SCAN DFPT Γ-point phonons with their ground state (6 atoms, 64 k-points): 12 min on 4 vCPUs (AMD EPYC).", "pydefect, finite-size charge corrections, 20 runs: 2 to 4 s each on 4 vCPUs (AMD EPYC), summing to 61 s.", "Its runs, timed or not, include those on the perfect crystal, and any on an element, but not those behind its hull of competing phases."]}}